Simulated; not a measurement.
{"series": "Ions by the loss of X from CoClX2, in the gas", "what_changes": "the ligand X", "about": "These values are gathered from the members' own records, and the series may have further members that aren't given here. A pair of members is compared in the methods that have both. The methods disagree on it if two put it in opposite orders, each by more than any stated margin, and it's otherwise too close to tell if one is within that margin. Signs are counted likewise. A percentage is null where the mean size is within the margin. Agreement between methods doesn't show that they're right.", "quantities": [{"quantity": "the threshold at 0 K of dissociative attachment, with the electron on what is lost, in eV", "methods_and_checks": ["A threshold is the least energy that an electron has to bring for the parts at rest, with no barrier or resonance calculated, and a negative one means that the step gives out energy. Single points in PySCF, in a triple-zeta basis with diffuse functions (quadruple zeta for CCSD(T)), on ωB97X-D3(BJ) structures, with a shared spin–orbit shift and, unless the value is vertical, zero-point energy. A member may never have been made. Each ion has the lowest form that any start reached. Other isomers weren't searched for, and may lie lower. Thresholds of attachment aren't checked against measurements."], "members": [{"member": "e⁻ + CoH2Cl → CoHCl + H⁻ (X = H)", "note": "The methods disagree on the spin of CoH2Cl: the quintet is lower in PBE0-D3(BJ), by up to 0.13 eV. The relaxed CoH2Cl is taken as the singlet in every method. ωB97M-V is 0.38 eV from CCSD(T) for this value, so the main value is unsure. Its own record has more doubts.", "ωB97M-V": -0.07, "PBE0-D3(BJ)": -0.13, "r²SCAN-D4": 0.48, "B2GP-PLYP-D3(BJ)": 0.36, "CCSD(T)": 0.31}, {"member": "e⁻ + CoF2Cl → CoFCl + F⁻ (X = F)", "ωB97M-V": -0.47, "PBE0-D3(BJ)": -0.22, "r²SCAN-D4": 0.42, "B2GP-PLYP-D3(BJ)": -0.59, "CCSD(T)": -0.25}, {"member": "e⁻ + CoClBr2 → CoClBr + Br⁻ (X = Br)", "ωB97M-V": -2.23, "PBE0-D3(BJ)": -1.81, "r²SCAN-D4": -1.26, "B2GP-PLYP-D3(BJ)": -2.01, "CCSD(T)": -1.94}], "agreement": {"margin": 0.05, "all methods": {"on_each_member's_sign": {"agree": 1, "disagree": 2}, "on_each_pair's_order": {"agree": 3, "disagree": 0}}, "PBE0-D3(BJ) against ωB97M-V": {"on_each_member's_sign": {"agree": 3, "disagree": 0}, "on_each_pair's_order": {"agree": 3, "disagree": 0}, "mean_difference": 0.203, "mean_absolute_difference_as_percent_of_the_mean_size": 26.4, "mean_absolute_difference_in_changes_between_members_as_percent_of_their_mean_size": 22.2}, "r²SCAN-D4 against ωB97M-V": {"on_each_member's_sign": {"agree": 1, "disagree": 2}, "on_each_pair's_order": {"agree": 3, "disagree": 0}, "mean_difference": 0.803, "mean_absolute_difference_as_percent_of_the_mean_size": 87.0, "mean_absolute_difference_in_changes_between_members_as_percent_of_their_mean_size": 19.4}, "B2GP-PLYP-D3(BJ) against ωB97M-V": {"on_each_member's_sign": {"agree": 2, "disagree": 1}, "on_each_pair's_order": {"agree": 3, "disagree": 0}, "mean_difference": 0.177, "mean_absolute_difference_as_percent_of_the_mean_size": 27.8, "mean_absolute_difference_in_changes_between_members_as_percent_of_their_mean_size": 25.5}, "CCSD(T) against ωB97M-V": {"on_each_member's_sign": {"agree": 2, "disagree": 1}, "on_each_pair's_order": {"agree": 3, "disagree": 0}, "mean_difference": 0.297, "mean_absolute_difference_as_percent_of_the_mean_size": 32.1, "mean_absolute_difference_in_changes_between_members_as_percent_of_their_mean_size": 7.4}}}, {"quantity": "the threshold at 0 K of dissociative ionisation, in eV", "methods_and_checks": ["A threshold is the least energy that an electron has to bring for the parts at rest, with no barrier or resonance calculated, and a negative one means that the step gives out energy. Single points in PySCF, in a triple-zeta basis with diffuse functions (quadruple zeta for CCSD(T)), on ωB97X-D3(BJ) structures, with a shared spin–orbit shift and, unless the value is vertical, zero-point energy. A member may never have been made. Each ion has the lowest form that any start reached. Other isomers weren't searched for, and may lie lower. The check that follows covers only the members that are marked as within it. On 16 measured thresholds of dissociative ionisation (of halomethanes, three hydrides and three carbonyls), ωB97M-V is off by a mean of 0.25 eV (2.1%), which passes the limit of 3% that was set beforehand, as do its trends."], "members": [{"member": "e⁻ + CoH2Cl → CoHCl⁺ (rearranged) + H + 2 e⁻ (X = H)", "note": "CoHCl⁺ has 1 stretched or broken Co–H bond (2.92 Å) and 1 new Cl–H contact at a bonding distance (1.29 Å). So this value isn't comparable with an intact ion's. The methods disagree on the spin of CoH2Cl: the quintet is lower in PBE0-D3(BJ), by up to 0.13 eV. The relaxed CoH2Cl is taken as the singlet in every method. ωB97M-V is 0.57 eV from CCSD(T) for this value, so the main value is unsure. Its own record has more doubts.", "ωB97M-V": 9.17, "PBE0-D3(BJ)": 9.05, "r²SCAN-D4": 9.95, "B2GP-PLYP-D3(BJ)": 9.18, "CCSD(T)": 9.73}, {"member": "e⁻ + CoF2Cl → CoFCl⁺ + F + 2 e⁻ (X = F)", "ωB97M-V": 13.76, "PBE0-D3(BJ)": 13.58, "r²SCAN-D4": 13.77, "B2GP-PLYP-D3(BJ)": 13.64, "CCSD(T)": 13.84}, {"member": "e⁻ + CoClBr2 → CoClBr⁺ + Br + 2 e⁻ (X = Br)", "ωB97M-V": 11.61, "PBE0-D3(BJ)": 11.62, "r²SCAN-D4": 11.79, "B2GP-PLYP-D3(BJ)": 11.94, "CCSD(T)": 11.84}], "agreement": {"margin": 0.05, "all methods": {"on_each_member's_sign": {"agree": 3, "disagree": 0}, "on_each_pair's_order": {"agree": 3, "disagree": 0}}, "PBE0-D3(BJ) against ωB97M-V": {"on_each_member's_sign": {"agree": 3, "disagree": 0}, "on_each_pair's_order": {"agree": 3, "disagree": 0}, "mean_difference": -0.0967, "mean_absolute_difference_as_percent_of_the_mean_size": 0.9, "mean_absolute_difference_in_changes_between_members_as_percent_of_their_mean_size": 4.1}, "r²SCAN-D4 against ωB97M-V": {"on_each_member's_sign": {"agree": 3, "disagree": 0}, "on_each_pair's_order": {"agree": 3, "disagree": 0}, "mean_difference": 0.323, "mean_absolute_difference_as_percent_of_the_mean_size": 2.8, "mean_absolute_difference_in_changes_between_members_as_percent_of_their_mean_size": 16.8}, "B2GP-PLYP-D3(BJ) against ωB97M-V": {"on_each_member's_sign": {"agree": 3, "disagree": 0}, "on_each_pair's_order": {"agree": 3, "disagree": 0}, "mean_difference": 0.0733, "mean_absolute_difference_as_percent_of_the_mean_size": 1.3, "mean_absolute_difference_in_changes_between_members_as_percent_of_their_mean_size": 9.8}, "CCSD(T) against ωB97M-V": {"on_each_member's_sign": {"agree": 3, "disagree": 0}, "on_each_pair's_order": {"agree": 3, "disagree": 0}, "mean_difference": 0.29, "mean_absolute_difference_as_percent_of_the_mean_size": 2.5, "mean_absolute_difference_in_changes_between_members_as_percent_of_their_mean_size": 10.5}}}, {"quantity": "the threshold at 0 K of dissociative attachment, with the electron on what remains, in eV", "methods_and_checks": ["A threshold is the least energy that an electron has to bring for the parts at rest, with no barrier or resonance calculated, and a negative one means that the step gives out energy. Single points in PySCF, in a triple-zeta basis with diffuse functions (quadruple zeta for CCSD(T)), on ωB97X-D3(BJ) structures, with a shared spin–orbit shift and, unless the value is vertical, zero-point energy. A member may never have been made. Each ion has the lowest form that any start reached. Other isomers weren't searched for, and may lie lower. Thresholds of attachment aren't checked against measurements."], "members": [{"member": "e⁻ + CoH2Cl → CoHCl⁻ + H (X = H)", "note": "The methods disagree on the spin of CoH2Cl: the quintet is lower in PBE0-D3(BJ), by up to 0.13 eV. The relaxed CoH2Cl is taken as the singlet in every method. ωB97M-V is 0.42 eV from CCSD(T) for this value, so the main value is unsure. Its own record has more doubts.", "ωB97M-V": -1.4, "PBE0-D3(BJ)": -1.5, "r²SCAN-D4": -1.06, "B2GP-PLYP-D3(BJ)": -1.37, "CCSD(T)": -0.98}, {"member": "e⁻ + CoF2Cl → CoFCl⁻ + F (X = F)", "note": "In the reference determinant of CCSD(T), CoFCl⁻ is a mixture of spins (⟨S²⟩ is 2.19, against 2.00 for a pure triplet), which makes CCSD(T) and B2GP-PLYP-D3(BJ) less sure.", "ωB97M-V": 0.55, "PBE0-D3(BJ)": 0.83, "r²SCAN-D4": 1.29, "B2GP-PLYP-D3(BJ)": 0.64, "CCSD(T)": 0.84}, {"member": "e⁻ + CoClBr2 → CoClBr⁻ + Br (X = Br)", "note": "ωB97M-V is 0.37 eV from CCSD(T) for this value, so the main value is unsure.", "ωB97M-V": -1.6, "PBE0-D3(BJ)": -1.03, "r²SCAN-D4": -0.5, "B2GP-PLYP-D3(BJ)": -1.58, "CCSD(T)": -1.24}], "agreement": {"margin": 0.05, "all methods": {"on_each_member's_sign": {"agree": 3, "disagree": 0}, "on_each_pair's_order": {"agree": 2, "disagree": 1}}, "PBE0-D3(BJ) against ωB97M-V": {"on_each_member's_sign": {"agree": 3, "disagree": 0}, "on_each_pair's_order": {"agree": 2, "disagree": 1}, "mean_difference": 0.25, "mean_absolute_difference_as_percent_of_the_mean_size": 26.8, "mean_absolute_difference_in_changes_between_members_as_percent_of_their_mean_size": 31.2}, "r²SCAN-D4 against ωB97M-V": {"on_each_member's_sign": {"agree": 3, "disagree": 0}, "on_each_pair's_order": {"agree": 2, "disagree": 1}, "mean_difference": 0.727, "mean_absolute_difference_as_percent_of_the_mean_size": 61.4, "mean_absolute_difference_in_changes_between_members_as_percent_of_their_mean_size": 35.3}, "B2GP-PLYP-D3(BJ) against ωB97M-V": {"on_each_member's_sign": {"agree": 3, "disagree": 0}, "on_each_pair's_order": {"agree": 3, "disagree": 0}, "mean_difference": 0.0467, "mean_absolute_difference_as_percent_of_the_mean_size": 3.9, "mean_absolute_difference_in_changes_between_members_as_percent_of_their_mean_size": 3.3}, "CCSD(T) against ωB97M-V": {"on_each_member's_sign": {"agree": 3, "disagree": 0}, "on_each_pair's_order": {"agree": 3, "disagree": 0}, "mean_difference": 0.357, "mean_absolute_difference_as_percent_of_the_mean_size": 30.1, "mean_absolute_difference_in_changes_between_members_as_percent_of_their_mean_size": 6.0}}}]}